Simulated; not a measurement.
{"formula": "NaCuScCl5", "space_group": "C2/c", "property": "orbital make-up of the electronic states", "method": {"name": "r²SCAN, with Löwdin's projections of the states", "program": "our DFT code", "known_error": "In our tests on 61 crystals, our DFT code and VASP agreed within 0.05 eV on a centre and 1 point on a share nine times in ten, but another choice of orbitals often changes a share by 10 to 60% of itself, and typically moves a centre by 0.1 eV, or by 0.3 for an early metal's d and 0.7 for a metal's p."}, "notes": ["Our DFT code projects the states on free atoms' orbitals, made orthogonal by Löwdin's method, and our own script averages over energy, so counts and shares are approximate.", "A shell's centre is the mean energy of the middle 80% of its filled states, over all its element's atoms, and its marks are the means around their 10% and 90% points. Its count includes its share of the bonds, so a formally empty shell has one too.", "Energies are from the valence-band top, and states are counted down to −12 eV, or −17 for Sc 3d and Cl 3p. A shell may have gaps between its marks, so its centre is a mean and needn't be a level. Weight in a distant band can pull a mark far out, and the centre too.", "The shares of the highest filled and the lowest empty state are means over any states that are degenerate with them. Those within 0.3 eV can differ, since a flatter band nearby can outweigh that state.", "The rest of the states lies in shells that aren't named, such as most elements' outer s, or in no orbital, as between the atoms. Most metals' empty p shells aren't projected on, so their neighbours' counts and shares take in part of that weight.", "The d shell of Sc is wide enough to take in part of the neighbours' states, so its weight in the filled states can be too high.", "The remaining notes are on the crystal's structure and ground state.", "r²SCAN binds monovalent Cu in halides too weakly against divalent Cu and the metal, by 0.3 to 0.5 eV for each Cu atom in our tests against measurement. So it makes the real CuCl, CuBr and CuI unstable, and halides with less Cu too stable.", "r²SCAN puts Cu's and Ag's filled d levels too high, so such a compound's gap is typically 1 to 2 eV too narrow, and can close."], "values": {"filled_shells": {"Cu 3d": {"electrons_per_atom": 9.8, "centre_eV": -0.51, "lower_mark_eV": -2.8, "upper_mark_eV": -0.1}, "Sc 3d": {"electrons_per_atom": 1.5, "centre_eV": null, "lower_mark_eV": null, "upper_mark_eV": -1.4}, "Cl 3p": {"electrons_per_atom": 5.6, "centre_eV": -3.9, "lower_mark_eV": -5.2, "upper_mark_eV": -2.6}}, "shares_within_0.3_eV_of_the_valence_band_top_percent": {"Cu 3d": 81, "Cl 3p": 15, "Sc 3d": 2, "the rest": 2}, "shares_within_0.3_eV_of_the_conduction_band_bottom_percent": {"Sc 3d": 88, "Cl 3p": 6, "Cu 3d": 1, "the rest": 5}, "shares_of_the_highest_filled_state_percent": {"Cu 3d": 77, "Cl 3p": 20, "the rest": 2}, "shares_of_the_lowest_empty_state_percent": {"Sc 3d": 89, "Cl 3p": 3, "Cu 3d": 1, "the rest": 7}}, "structure": {"cell": {"a": 8.002, "b": 11.24, "c": 9.289, "beta": 112.68}, "sites": [["Na", "4e", 0, 0.3681, 0.25], ["Cu", "4e", 0, 0.6926, 0.25], ["Sc", "4a", 0, 0, 0], ["Cl", "4e", 0, 0.0909, 0.25], ["Cl", "8f", 0.1362, 0.1899, 0.627], ["Cl", "8f", 0.1855, 0.4307, 0.9443]], "relaxed_in": "r²SCAN", "starting_structure": "a calculated one from the Alexandria database"}, "ground_state": {"method": "r²SCAN", "program": "our DFT code", "energy_above_hull_meV_per_atom": 35, "magnetic_order": "none"}, "notes_on_the_results": {"notes": ["Part of Sc 3d lies far down, among the s bands, which pull its lower mark down to −12.6 eV, and can pull its centre too, which comes out at −4.70 eV, so neither is given as a value."]}, "run_times": {"this_property": ["Our DFT code, r²SCAN single point with density of states (16 atoms, 48 k-points, 567-point k-mesh for the density of states): 61 s on 16 vCPUs (Intel Xeon)."]}}